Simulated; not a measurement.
{"formula": "Mn3Co4Si", "space_group": "I4/mmm", "property": "surface energy and work function", "of": {"face": "(0 0 1)", "terminations": ["2 Mn, with 2 Co at 1.44 Å beneath it as cut", "2 Co, with MnSi at 1.38 Å beneath it as cut"]}, "method": {"name": "r²SCAN on a slab", "program": "dft", "known_error": "In our r²SCAN tests on four faces of Fe and Ni, work functions were 0.25 to 1.0 eV too low, and Fe's mean surface energy matched measurement; other magnets' are untested."}, "notes": ["The slab was started in the crystal's magnetic order, and no other was tried at the face.", "The surface stress is rough: in our test on one face of a metal, it went from 0.8 to 1.9 N/m with the mesh and the thickness.", "The moments are sizes, for each element's outermost atoms, however deep those lie. Each is within a sphere whose radius is about 0.4 of its atom's shortest bond, so a change in that bond at the face changes the value by that alone.", "The cut breaks 50.5 Mn–Co (2.45 to 2.47 Å), 12.6 Co–Co (2.88 Å), 6.3 Mn–Mn (2.84 Å) and 6.3 Mn–Si (2.80 Å) bonds per nm², for the two new faces together.", "The slab's two sides differ, so its energy and stress are their means, and any pair of numbers is in the order of the terminations.", "The slab is bare and stoichiometric. A learned potential (PET-OMat) chose its cut and starting positions, from which r²SCAN relaxed it, with its middle held. A reconstruction may have been missed, and no other thickness was tried.", "The remaining notes are on the crystal's structure and ground state.", "r²SCAN puts the magnetic metals Cr, Fe and Co too low in energy beside many of their compounds, so one that has been made can seem unstable, most of all where that element is among its competing phases.", "r²SCAN can give a metal moments that are too large, or that the real one lacks, and can choose the wrong order.", "r²SCAN's large moments on Mn made several metals' volumes over 5% too large in our tests."], "structure": {"cell": {"a": 3.98, "c": 11.289}, "sites": [["Mn", "2a", 0, 0, 0], ["Mn", "4e", 0, 0, 0.2517], ["Co", "8g", 0, 0.5, 0.1223], ["Si", "2b", 0, 0, 0.5]], "relaxed_in": "r²SCAN", "starting_structure": "a calculated one from the Alexandria database", "slab": {"atoms": 16, "thickness_A": 11.3, "surface_cell": {"a": 3.98, "b": 3.98, "gamma": 90.0}}}, "values": {"mean_surface_energy_J_per_m2": 2.4, "work_function_eV": [3.71, 4.21], "mean_tensile_surface_stress_averaged_over_directions_N_per_m": 2.7, "outer_atoms_move_out_from_slab_middle_A": [{"Mn": 0.03}, {"Co": 0.12}], "moment_within_spheres_of_topmost_atoms_μB": [{"Mn": 3.77, "Co": 1.15}, {"Mn": 3.24, "Co": 1.86}], "their_moment_within_spheres_in_the_crystal_μB": [{"Mn": 3.12, "Co": 1.11}, {"Mn": 2.9, "Co": 1.11}]}, "ground_state": {"method": "r²SCAN", "program": "dft", "energy_above_hull_meV_per_atom": 40, "magnetic_order": "ferromagnetic"}, "notes_on_the_results": {"notes": ["Another cut of this face gives 2.29 J/m², as the mean of its two sides."]}, "run_times": {"this_property": ["The learned potential PET-OMat, first guess at the structure, which DFT may not use (8 atoms): 9 s on 4 vCPUs (Intel Xeon).", "The learned potential PET-OMat, screening and relaxations of candidate slabs, 4 runs (at most 96 atoms): from 34 s (1 face) to 2.1 min (14 faces) on 16 vCPUs (AMD EPYC), summing to 4.1 min.", "r²SCAN relaxation in a fixed cell (48 atoms, 49 k-points, spin-polarised, cell with vacuum, 8 steps): 4.2 min on 16 vCPUs (Intel Xeon).", "r²SCAN relaxation in a fixed cell, 2 runs (spin-polarised, cell with vacuum): 5 s (16 atoms, 100 k-points, 7 steps) and 11 s (24 atoms, 60 k-points, 6 steps) on one H100 GPU.", "r²SCAN single point, 2 runs (spin-polarised): 1.7 min (8 atoms, 3,300 k-points) and 3.4 min (48 atoms, 100 k-points, cell with vacuum) on 16 vCPUs.", "r²SCAN single point, 3 runs (spin-polarised): from 81 s (8 atoms, 2,352 k-points) to 3.0 min (8 atoms, 3,528 k-points) on 4 vCPUs (Intel Xeon 6975P-C), summing to 6.0 min.", "r²SCAN single point (24 atoms, 196 k-points, spin-polarised, cell with vacuum): 9 s on one H100 GPU.", "r²SCAN relaxation in a fixed cell, 3 runs (spin-polarised, cell with vacuum): from 41 s (16 atoms, 100 k-points, 7 steps) to 9.3 min (48 atoms, 30 k-points, 10 steps) on 16 vCPUs (AMD EPYC), summing to 14 min.", "r²SCAN single point, 5 runs (spin-polarised): from 34 s (16 atoms, 196 k-points, cell with vacuum) to 4.6 min (48 atoms, 63 k-points, cell with vacuum) on 16 vCPUs (AMD EPYC), summing to 11 min.", "Together these used 11 vCPU-hours and 26 s of an H100.", "These runs were for 6 cuts of its faces together."]}}